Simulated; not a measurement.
{"material": "YCu₅ on 6H-SiC(000-1)", "family": "contacts to silicon carbide", "design": {"semiconductor": "6H-SiC", "face": "(000-1)", "contact": "YCu5"}, "name": "YCu₅ on 6H-SiC(000-1)", "semiconductor": "6H-SiC", "semiconductor_face": "(000-1)", "contact": "YCu5", "contact_structure": "relaxed from COD 2106139", "contact_space_group": "P6/mmm", "spin": "none, so any magnetic order is left out", "terminating_element": null, "segregated_element": null, "method": "Periodic cells of alternating semiconductor and contact, each with two interfaces and its own orientation of the contact, which takes the strain. The learned potential PET-MAD chose each cell's endings and arrangement. Our DFT code then relaxed all but the semiconductor's middle in r²SCAN (PAW, 480 eV). A barrier joins r²SCAN's Fermi level to the bulk's HSE06 band edges through the electrostatic potential in that middle, with spin–orbit coupling in the valence edge. It is the named face's, and the interface energy is the mean of that face's and the opposite one's. The interface energy is against the bulk semiconductor and the strained contact, whose strain energy is the learned potential's, at the chemical potentials given, which are in the middle of any range that is left free, and against the pure element for any added atoms. That with no reservoir has each cell at the potentials that favour it least, of those that the two crystals allow. A relaxation has settled once its forces are under 0.12 eV/Å and the next step promises under 0.03 eV, or once they are under 0.35 eV/Å and two steps have gained under 0.03 eV.", "check_against_measurements": {"summary": "This method failed its comparison with measurements on such contacts. Against 8 published barriers of cleanly laid or reacted contacts on bare 6H-SiC, it was 0.39 eV off (root mean square), and 0.18 eV too high on average. Seven more, on oxygen-covered 3C-SiC, were 0.71 eV too low. Over all 15, the difference between two contacts was 0.51 eV off, which is worse than the 0.41 eV of predicting none, and had the right sign in only 12 of 23 pairs that differ by 0.2 eV or more. Most compounds, and interface energies, are unchecked. The calculated gaps are 0.11 to 0.14 eV under the measured ones in Hara's thesis (Kyoto University). So these values are this method's, and aren't known to be a real contact's.", "properties": {}}, "notes": ["on this polar face the barrier is rough, as the potential's slope in the semiconductor's middle is followed in a straight line to the face", "every interface is clean and at 0 K; the search lets the outer 3 to 4 Å of each crystal mix, which for a reactive metal can take up most or all of the contact, as that may be only 11 Å thick", "the search is short and can miss the lowest arrangement, and the barriers have no image lowering or band bending", "the k-mesh is shifted to leave out the zone's centre, so states at a band's very edge aren't sampled; a negative barrier means that the Fermi level lies in the band, and its size is rough", "VASP supplied the band edges' small steps from the k-mesh to the true extrema, and the spin–orbit shift", "the search could add or remove outer atoms, so the element that meets the contact needn't be the one that usually ends this face"], "electron_barrier_eV": 1.92, "hole_barrier_eV": 0.99, "hse06_band_gap_eV": 2.91, "interface_energy_J_per_m2": 1.25, "interface_energy_with_no_reservoir_J_per_m2": 1.73, "values_are": "means over the cells", "cells_without_a_result": 0, "barrier_standard_error_eV": 0.2, "barrier_standard_error_is": "from these cells' scatter", "chemical_potentials_against_the_elements_eV": {"Si": -0.36, "C": -0.36, "Y": -0.6, "Cu": -0.12}, "cells": [{"contact_face": "(10-10)", "contact_strains_percent": [6.7, 1.6], "area_angstrom2": 65.6, "formula": "C72Cu47Si73Y13", "electron_barrier_eV": 1.71, "hole_barrier_eV": 1.19, "interface_energy_J_per_m2": 1.3, "rough_electron_barrier_at_the_opposite_face_eV": 0.94, "k_mesh": [6, 2, 1], "largest_force_eV_per_angstrom": 0.037, "relaxation_settled": true, "thickest_mixed_layer_angstrom": 0.0, "contact_atoms": 60, "contact_atoms_over_3.6_angstrom_from_the_semiconductors": 44, "structure_from_the_learned_potential": {"lattice_angstrom": [[4.615, 2.664, 0.0], [-6.153, 10.658, 0.0], [2.105, -5.1, 37.612]], "species": ["Cu", "Cu", "Cu", "Cu", "Cu", "Cu", "Cu", "Cu", "Cu", "Cu", "Cu", "Cu", "Y", "Y", "Y", "Cu", "Cu", "Cu", "Si", "Si", "Si", "Si", "Si", "Si", "Si", "Si", "Si", "C", "C", "C", "C", "C", "C", "C", "C", "Si", "Si", "Si", "Si", "Si", "Si", "Si", "Si", "C", "C", "C", "C", "C", "C", "C", "C", "Si", "Si", "Si", "Si", "Si", "Si", "Si", "Si", "C", "C", "C", "C", "C", "C", "C", "C", "Si", "Si", "Si", "Si", "Si", "Si", "Si", "Si", "C", "C", "C", "C", "C", "C", "C", "C", "Si", "Si", "Si", "Si", "Si", "Si", "Si", "Si", "C", "C", "C", "C", "C", "C", "C", "C", "Si", "Si", "Si", "Si", "Si", "Si", "Si", "Si", "C", "C", "C", "C", "C", "C", "C", "C", "Si", "Si", "Si", "Si", "Si", "Si", "Si", "Si", "C", "C", "C", "C", "C", "C", "C", "C", "Si", "Si", "Si", "Si", "Si", "Si", "Si", "Si", "C", "C", "C", "C", "C", "C", "C", "C", "Si", "Si", "Si", "Si", "Si", "Si", "Si", "Si", "C", "C", "C", "C", "C", "C", "C", "C", "Y", "Cu", "Cu", "Y", "Y", "Y", "Cu", "Cu", "Cu", "Cu", "Cu", "Cu", "Cu", "Cu", "Cu", "Cu", "Cu", "Cu", "Y", "Y", "Y", "Cu", "Cu", "Cu", "Cu", "Cu", "Cu", "Cu", "Cu", "Cu", "Cu", "Cu", "Cu", "Cu", "Cu", "Cu", "Y", "Y", "Y", "Cu", "Cu", "Cu"], "cartesian_positions_angstrom": [[-1.692, 11.466, -15.584], [2.336, 4.302, -15.524], [0.28, 7.863, -15.511], [-2.185, 4.065, -14.885], [-4.089, 7.754, -14.83], [0.047, 0.58, -14.84], [2.26, 1.849, -14.795], [-1.889, 9.036, -14.782], [0.15, 5.416, -14.662], [0.159, 3.023, -13.988], [-1.913, 6.626, -13.977], [-4.011, 10.124, -14.009], [-1.684, 11.467, -12.81], [2.808, 3.915, -12.74], [0.177, 8.479, -12.732], [-1.531, 4.448, -12.68], [-2.956, 8.433, -12.496], [1.205, 1.225, -12.503], [0.504, 5.625, -12.343], [-4.561, 9.803, -10.502], [-1.555, 9.699, -10.469], [3.006, 1.799, -10.47], [0.058, 1.816, -10.437], [-3.015, 7.14, -10.432], [-1.55, 4.435, -10.377], [0.031, 6.979, -10.274], [1.441, 4.532, -10.276], [-1.534, 11.55, -9.924], [0.032, 8.84, -9.868], [3.055, 3.605, -9.872], [-3.081, 8.892, -9.745], [-4.612, 11.542, -9.747], [-0.02, 3.552, -9.707], [-1.55, 6.204, -9.707], [1.574, 6.238, -9.601], [-1.54, 11.548, -7.955], [3.072, 3.564, -7.907], [0.007, 8.875, -7.906], [-3.077, 8.889, -7.874], [-4.611, 11.545, -7.876], [-0.007, 3.55, -7.832], [-1.546, 6.215, -7.832], [1.547, 6.223, -7.765], [-0.011, 10.658, -7.3], [-1.546, 13.316, -7.299], [-3.065, 10.667, -7.278], [-1.533, 8.003, -7.264], [1.548, 2.666, -7.263], [1.528, 8.011, -7.215], [3.086, 5.313, -7.215], [-0.008, 5.326, -7.213], [-4.621, 7.996, -5.374], [-3.069, 10.662, -5.369], [-3.082, 5.342, -5.33], [-1.536, 8.003, -5.356], [-1.53, 2.654, -5.33], [-0.004, 5.327, -5.328], [-0.001, -0.005, -5.373], [1.547, 2.663, -5.356], [-1.537, 11.547, -4.733], [1.539, 0.884, -4.737], [-0.005, 8.892, -4.72], [-3.081, 8.884, -4.737], [1.542, 6.219, -4.716], [-1.539, 6.227, -4.715], [3.083, 3.543, -4.72], [0.007, 3.548, -4.715], [-1.538, 11.546, -2.831], [1.538, 0.888, -2.831], [0.0, 8.882, -2.831], [-3.077, 8.882, -2.831], [1.538, 6.217, -2.831], [-1.538, 6.217, -2.831], [3.077, 3.553, -2.831], [0.0, 3.553, -2.831], [-3.077, 12.434, -2.204], [0.0, 1.776, -2.204], [-1.538, 9.77, -2.204], [-4.615, 9.77, -2.204], [0.0, 7.105, -2.204], [-3.077, 7.105, -2.204], [1.538, 4.441, -2.204], [-1.538, 4.441, -2.204], [-3.077, 12.434, -0.317], [0.0, 1.776, -0.317], [-1.538, 9.77, -0.317], [-4.615, 9.77, -0.317], [0.0, 7.105, -0.317], [-3.077, 7.105, -0.317], [1.538, 4.441, -0.317], [-1.538, 4.441, -0.317], [-4.615, 7.993, 0.307], [-3.077, 10.658, 0.307], [-3.077, 5.329, 0.307], [-1.538, 7.993, 0.307], [-1.538, 2.664, 0.307], [0.0, 5.329, 0.307], [0.0, 0.0, 0.307], [1.538, 2.664, 0.307], [-4.615, 7.993, 2.2], [-3.077, 10.658, 2.2], [-3.077, 5.329, 2.2], [-1.538, 7.993, 2.2], [-1.538, 2.664, 2.2], [0.0, 5.329, 2.2], [0.0, 0.0, 2.2], [1.538, 2.664, 2.2], [-3.077, 12.434, 2.831], [0.0, 1.776, 2.831], [-1.538, 9.77, 2.831], [-4.615, 9.77, 2.831], [0.0, 7.105, 2.831], [-3.077, 7.105, 2.831], [1.538, 4.441, 2.831], [-1.538, 4.441, 2.831], [-3.079, 12.432, 4.724], [0.002, 1.773, 4.726], [-1.543, 9.768, 4.72], [-4.615, 9.768, 4.726], [-0.001, 7.101, 4.719], [-3.077, 7.105, 4.723], [1.542, 4.438, 4.722], [-1.536, 4.44, 4.723], [-1.543, 11.546, 5.343], [1.538, 0.888, 5.357], [-0.003, 8.876, 5.333], [-3.078, 8.88, 5.35], [1.54, 6.213, 5.345], [-1.537, 6.214, 5.348], [3.077, 3.549, 5.355], [0.006, 3.55, 5.352], [-0.02, 8.867, 7.219], [1.544, 6.217, 7.234], [0.014, 3.553, 7.242], [-1.555, 11.541, 7.235], [3.086, 3.551, 7.25], [-1.54, 6.224, 7.243], [-4.606, 11.538, 7.256], [-3.074, 8.881, 7.252], [1.528, 7.994, 7.832], [-0.018, 10.644, 7.819], [-1.526, 2.669, 7.852], [0.008, 5.324, 7.86], [-1.541, 7.988, 7.864], [-6.149, 10.654, 7.871], [-3.078, 10.656, 7.874], [1.546, 2.665, 7.883], [-0.034, 10.618, 9.694], [1.498, 8.009, 9.723], [-1.492, 2.702, 9.743], [-0.022, 5.381, 9.755], [-1.527, 13.278, 9.779], [1.597, 2.629, 9.79], [-3.079, 10.611, 9.813], [-1.582, 7.985, 9.813], [-3.127, 8.842, 10.332], [-1.563, 6.208, 10.358], [1.568, 6.245, 10.393], [-0.021, 8.875, 10.425], [3.116, 3.589, 10.43], [-4.597, 11.523, 10.434], [-1.54, 11.522, 10.438], [0.019, 3.556, 10.455], [1.483, 4.512, 12.029], [-2.724, 11.653, 12.208], [-0.56, 8.169, 12.284], [0.172, 1.371, 12.346], [-4.284, 8.501, 12.364], [-2.044, 5.041, 12.382], [-1.861, 9.789, 13.792], [0.264, 6.338, 13.862], [2.418, 2.674, 13.886], [-1.88, 7.42, 14.383], [-3.944, 10.939, 14.391], [0.164, 3.839, 14.482], [-1.615, 12.258, 14.441], [0.422, 8.769, 14.481], [2.518, 5.211, 14.559], [0.052, 1.414, 15.219], [-1.961, 4.988, 15.234], [-3.992, 8.551, 15.214], [2.349, 2.784, 16.626], [0.36, 6.296, 16.609], [-1.693, 9.877, 16.577], [-5.08, 10.298, 16.538], [-0.923, 3.214, 16.627], [-2.976, 6.773, 16.55], [0.067, 1.416, 17.946], [-1.961, 4.993, 17.924], [-4.013, 8.543, 17.921], [-1.596, 12.302, 18.666], [2.54, 5.216, 18.692], [0.488, 8.783, 18.646], [-3.91, 10.97, 18.616], [0.229, 3.882, 18.704], [-1.822, 7.44, 18.654], [2.407, 2.768, 19.417], [0.387, 6.347, 19.401], [-1.705, 9.876, 19.386], [0.13, 1.39, 20.798], [-1.91, 5.025, 20.737], [-4.03, 8.591, 20.782], [-2.827, 11.588, 20.729], [1.414, 4.556, 20.764], [-0.651, 8.132, 20.732]]}, "structure_relaxed_in_r2scan": {"lattice_angstrom": [[4.615, 2.664, 0.0], [-6.153, 10.658, 0.0], [2.093, -5.082, 37.627]], "species": ["Cu", "Cu", "Cu", "Cu", "Cu", "Cu", "Cu", "Cu", "Cu", "Cu", "Cu", "Cu", "Y", "Y", "Y", "Cu", "Cu", "Cu", "Si", "Si", "Si", "Si", "Si", "Si", "Si", "Si", "Si", "C", "C", "C", "C", "C", "C", "C", "C", "Si", "Si", "Si", "Si", "Si", "Si", "Si", "Si", "C", "C", "C", "C", "C", "C", "C", "C", "Si", "Si", "Si", "Si", "Si", "Si", "Si", "Si", "C", "C", "C", "C", "C", "C", "C", "C", "Si", "Si", "Si", "Si", "Si", "Si", "Si", "Si", "C", "C", "C", "C", "C", "C", "C", "C", "Si", "Si", "Si", "Si", "Si", "Si", "Si", "Si", "C", "C", "C", "C", "C", "C", "C", "C", "Si", "Si", "Si", "Si", "Si", "Si", "Si", "Si", "C", "C", "C", "C", "C", "C", "C", "C", "Si", "Si", "Si", "Si", "Si", "Si", "Si", "Si", "C", "C", "C", "C", "C", "C", "C", "C", "Si", "Si", "Si", "Si", "Si", "Si", "Si", "Si", "C", "C", "C", "C", "C", "C", "C", "C", "Si", "Si", "Si", "Si", "Si", "Si", "Si", "Si", "C", "C", "C", "C", "C", "C", "C", "C", "Y", "Cu", "Cu", "Y", "Y", "Y", "Cu", "Cu", "Cu", "Cu", "Cu", "Cu", "Cu", "Cu", "Cu", "Cu", "Cu", "Cu", "Y", "Y", "Y", "Cu", "Cu", "Cu", "Cu", "Cu", "Cu", "Cu", "Cu", "Cu", "Cu", "Cu", "Cu", "Cu", "Cu", "Cu", "Y", "Y", "Y", "Cu", "Cu", "Cu"], "cartesian_positions_angstrom": [[-1.682, 11.47, -15.53], [2.35, 4.291, -15.529], [0.281, 7.876, -15.516], [-2.173, 4.068, -14.912], [-4.065, 7.754, -14.813], [0.055, 0.597, -14.825], [2.279, 1.858, -14.799], [-1.873, 9.04, -14.78], [0.176, 5.426, -14.7], [0.167, 3.049, -14.022], [-1.882, 6.617, -14.007], [-3.987, 10.14, -14.021], [-1.64, 11.491, -12.746], [2.815, 3.913, -12.734], [0.186, 8.482, -12.728], [-1.555, 4.43, -12.68], [-2.94, 8.412, -12.512], [1.187, 1.253, -12.528], [0.5, 5.622, -12.407], [-4.557, 9.803, -10.47], [-1.557, 9.69, -10.462], [3.0, 1.803, -10.465], [0.068, 1.798, -10.442], [-3.023, 7.151, -10.438], [-1.56, 4.428, -10.386], [0.026, 6.978, -10.291], [1.44, 4.526, -10.292], [-1.54, 11.545, -9.92], [0.028, 8.839, -9.863], [3.054, 3.6, -9.864], [-3.081, 8.889, -9.718], [-4.608, 11.538, -9.721], [-0.022, 3.545, -9.716], [-1.554, 6.202, -9.715], [1.563, 6.23, -9.605], [-1.54, 11.544, -7.953], [3.07, 3.566, -7.906], [0.01, 8.868, -7.906], [-3.073, 8.887, -7.861], [-4.609, 11.546, -7.863], [-0.008, 3.548, -7.842], [-1.545, 6.212, -7.842], [1.545, 6.222, -7.774], [-0.009, 10.654, -7.294], [-1.546, 13.316, -7.294], [-3.064, 10.665, -7.263], [-1.53, 7.997, -7.254], [1.546, 2.668, -7.254], [1.531, 8.006, -7.213], [3.084, 5.316, -7.216], [-0.007, 5.324, -7.212], [-4.622, 7.992, -5.372], [-3.07, 10.662, -5.364], [-3.082, 5.34, -5.331], [-1.534, 7.998, -5.354], [-1.532, 2.654, -5.333], [-0.005, 5.325, -5.331], [-0.004, -0.006, -5.372], [1.545, 2.666, -5.354], [-1.536, 11.546, -4.731], [1.537, 0.884, -4.736], [-0.005, 8.889, -4.718], [-3.08, 8.882, -4.736], [1.54, 6.218, -4.716], [-1.539, 6.223, -4.714], [3.081, 3.545, -4.719], [0.004, 3.548, -4.714], [-1.538, 11.546, -2.831], [1.538, 0.888, -2.831], [0.0, 8.882, -2.831], [-3.077, 8.882, -2.831], [1.538, 6.217, -2.831], [-1.538, 6.217, -2.831], [3.077, 3.553, -2.831], [0.0, 3.553, -2.831], [-3.077, 12.434, -2.204], [0.0, 1.776, -2.204], [-1.538, 9.77, -2.204], [-4.615, 9.77, -2.204], [0.0, 7.105, -2.204], [-3.077, 7.105, -2.204], [1.538, 4.441, -2.204], [-1.538, 4.441, -2.204], [-3.077, 12.434, -0.317], [0.0, 1.776, -0.317], [-1.538, 9.77, -0.317], [-4.615, 9.77, -0.317], [0.0, 7.105, -0.317], [-3.077, 7.105, -0.317], [1.538, 4.441, -0.317], [-1.538, 4.441, -0.317], [-4.615, 7.993, 0.307], [-3.077, 10.658, 0.307], [-3.077, 5.329, 0.307], [-1.538, 7.993, 0.307], [-1.538, 2.664, 0.307], [0.0, 5.329, 0.307], [0.0, 0.0, 0.307], [1.538, 2.664, 0.307], [-4.615, 7.993, 2.2], [-3.077, 10.658, 2.2], [-3.077, 5.329, 2.2], [-1.538, 7.993, 2.2], [-1.538, 2.664, 2.2], [0.0, 5.329, 2.2], [0.0, 0.0, 2.2], [1.538, 2.664, 2.2], [-3.077, 12.434, 2.831], [0.0, 1.776, 2.831], [-1.538, 9.77, 2.831], [-4.615, 9.77, 2.831], [0.0, 7.105, 2.831], [-3.077, 7.105, 2.831], [1.538, 4.441, 2.831], [-1.538, 4.441, 2.831], [-3.078, 12.434, 4.722], [0.002, 1.775, 4.725], [-1.542, 9.77, 4.72], [-4.615, 9.769, 4.725], [-0.001, 7.103, 4.718], [-3.077, 7.106, 4.723], [1.541, 4.44, 4.721], [-1.536, 4.441, 4.723], [-1.542, 11.549, 5.344], [1.538, 0.889, 5.354], [-0.003, 8.879, 5.334], [-3.078, 8.881, 5.349], [1.54, 6.215, 5.343], [-1.537, 6.215, 5.346], [3.078, 3.552, 5.352], [0.005, 3.551, 5.349], [-0.021, 8.87, 7.22], [1.541, 6.219, 7.231], [0.013, 3.556, 7.24], [-1.554, 11.543, 7.235], [3.085, 3.555, 7.246], [-1.541, 6.226, 7.241], [-4.605, 11.54, 7.251], [-3.073, 8.881, 7.25], [1.526, 7.995, 7.831], [-0.019, 10.648, 7.828], [-1.528, 2.672, 7.851], [0.01, 5.327, 7.857], [-1.54, 7.99, 7.867], [-6.15, 10.659, 7.869], [-3.076, 10.657, 7.871], [1.548, 2.666, 7.876], [-0.029, 10.619, 9.704], [1.498, 8.018, 9.715], [-1.502, 2.702, 9.741], [-0.031, 5.383, 9.751], [-1.525, 13.28, 9.77], [1.59, 2.631, 9.778], [-3.073, 10.612, 9.8], [-1.576, 7.985, 9.81], [-3.118, 8.847, 10.341], [-1.564, 6.208, 10.356], [1.562, 6.252, 10.401], [-0.018, 8.875, 10.42], [3.108, 3.588, 10.433], [-4.588, 11.527, 10.432], [-1.546, 11.534, 10.442], [0.016, 3.55, 10.438], [1.451, 4.516, 12.005], [-2.748, 11.666, 12.212], [-0.538, 8.24, 12.307], [0.164, 1.334, 12.321], [-4.322, 8.544, 12.351], [-2.131, 5.133, 12.382], [-1.867, 9.815, 13.804], [0.251, 6.367, 13.895], [2.406, 2.702, 13.914], [-1.891, 7.451, 14.395], [-3.943, 10.964, 14.408], [0.167, 3.874, 14.516], [-1.633, 12.27, 14.439], [0.418, 8.813, 14.497], [2.514, 5.244, 14.555], [0.034, 1.439, 15.213], [-1.969, 5.013, 15.249], [-4.003, 8.568, 15.207], [2.336, 2.797, 16.645], [0.337, 6.338, 16.634], [-1.713, 9.92, 16.595], [-5.094, 10.318, 16.533], [-0.942, 3.234, 16.654], [-2.978, 6.795, 16.571], [0.055, 1.436, 17.97], [-1.967, 5.017, 17.965], [-4.011, 8.569, 17.937], [-1.601, 12.321, 18.669], [2.529, 5.232, 18.717], [0.478, 8.804, 18.659], [-3.933, 10.986, 18.628], [0.226, 3.91, 18.727], [-1.817, 7.462, 18.674], [2.392, 2.787, 19.426], [0.388, 6.37, 19.421], [-1.722, 9.886, 19.392], [0.132, 1.395, 20.818], [-1.912, 5.048, 20.781], [-4.051, 8.631, 20.801], [-2.828, 11.609, 20.724], [1.407, 4.589, 20.794], [-0.642, 8.147, 20.753]]}}, {"contact_face": "(0001)", "contact_strains_percent": [6.7, 6.7], "area_angstrom2": 24.6, "formula": "C24Cu17Si27Y5", "electron_barrier_eV": 2.12, "hole_barrier_eV": 0.79, "interface_energy_J_per_m2": 1.2, "rough_electron_barrier_at_the_opposite_face_eV": 0.59, "k_mesh": [6, 6, 1], "largest_force_eV_per_angstrom": 0.047, "relaxation_settled": true, "thickest_mixed_layer_angstrom": 1.0, "contact_atoms": 22, "contact_atoms_over_3.6_angstrom_from_the_semiconductors": 14, "structure_from_the_learned_potential": {"lattice_angstrom": [[4.615, 2.664, 0.0], [-4.615, 2.664, 0.0], [-0.75, 0.424, 36.731]], "species": ["Cu", "Cu", "Cu", "Y", "Cu", "Cu", "Si", "Si", "Si", "C", "C", "C", "Si", "Si", "Si", "C", "C", "C", "Si", "Si", "Si", "C", "C", "C", "Si", "Si", "Si", "C", "C", "C", "Si", "Si", "Si", "C", "C", "C", "Si", "Si", "Si", "C", "C", "C", "Si", "Si", "Si", "C", "C", "C", "Si", "Si", "Si", "C", "C", "C", "Si", "Si", "Y", "Si", "Y", "Cu", "Cu", "Cu", "Cu", "Cu", "Y", "Cu", "Cu", "Cu", "Cu", "Cu", "Y", "Cu", "Cu"], "cartesian_positions_angstrom": [[-1.542, 3.561, -14.302], [0.766, 2.231, -14.3], [0.764, 4.897, -14.296], [3.073, 3.562, -12.783], [-3.08, 3.564, -12.285], [-0.006, 3.564, -12.285], [-1.539, 4.377, -10.405], [0.055, 1.811, -10.406], [1.481, 4.474, -10.405], [3.077, 3.554, -9.882], [1.537, 0.89, -9.718], [-0.001, 3.555, -9.716], [3.078, 3.556, -7.91], [-3.075, 3.556, -7.84], [0.002, 3.555, -7.84], [-1.537, 2.656, -7.256], [1.551, 2.673, -7.255], [4.606, 2.673, -7.257], [-1.537, 2.659, -5.35], [-0.005, 0.004, -5.351], [1.546, 2.669, -5.35], [1.539, 0.888, -4.729], [-1.537, 0.889, -4.719], [0.001, 3.553, -4.729], [1.538, 0.888, -2.831], [-1.538, 0.888, -2.831], [0.0, 3.553, -2.831], [0.0, 1.776, -2.204], [1.538, 4.441, -2.204], [-1.538, 4.441, -2.204], [0.0, 1.776, -0.317], [1.538, 4.441, -0.317], [-1.538, 4.441, -0.317], [-1.538, 2.664, 0.307], [0.0, 0.0, 0.307], [1.538, 2.664, 0.307], [-1.538, 2.664, 2.2], [0.0, 0.0, 2.2], [1.538, 2.664, 2.2], [0.0, 1.776, 2.831], [1.538, 4.441, 2.831], [-1.538, 4.441, 2.831], [-0.001, 1.774, 4.722], [1.535, 4.438, 4.723], [-1.533, 4.44, 4.725], [1.543, 0.89, 5.339], [-1.543, 0.891, 5.346], [0.001, 3.542, 5.357], [1.507, 0.872, 7.228], [-1.516, 0.875, 7.246], [-0.001, 3.573, 7.266], [-0.002, -0.001, 7.817], [-1.546, 2.661, 7.866], [1.542, 2.662, 7.867], [1.826, 2.481, 9.748], [-1.799, 2.839, 9.75], [-4.602, 2.661, 10.198], [0.014, 2.658, 11.236], [-2.294, 1.325, 12.694], [-0.733, 4.128, 12.866], [0.765, 1.187, 12.865], [2.324, 1.326, 14.723], [0.02, 2.659, 14.769], [0.015, -0.007, 14.814], [-2.291, 1.324, 16.559], [0.819, 1.331, 16.686], [-0.786, 3.983, 16.685], [-4.6, 2.656, 18.582], [-2.29, 3.988, 18.603], [0.017, 2.655, 18.589], [-2.292, 1.323, 20.327], [0.78, 1.32, 20.521], [-0.747, 3.991, 20.521]]}, "structure_relaxed_in_r2scan": {"lattice_angstrom": [[4.615, 2.664, 0.0], [-4.615, 2.664, 0.0], [-0.75, 0.418, 36.791]], "species": ["Cu", "Cu", "Cu", "Y", "Cu", "Cu", "Si", "Si", "Si", "C", "C", "C", "Si", "Si", "Si", "C", "C", "C", "Si", "Si", "Si", "C", "C", "C", "Si", "Si", "Si", "C", "C", "C", "Si", "Si", "Si", "C", "C", "C", "Si", "Si", "Si", "C", "C", "C", "Si", "Si", "Si", "C", "C", "C", "Si", "Si", "Si", "C", "C", "C", "Si", "Si", "Y", "Si", "Y", "Cu", "Cu", "Cu", "Cu", "Cu", "Y", "Cu", "Cu", "Cu", "Cu", "Cu", "Y", "Cu", "Cu"], "cartesian_positions_angstrom": [[-1.54, 3.547, -14.372], [0.766, 2.233, -14.355], [0.772, 4.896, -14.35], [3.077, 3.544, -12.81], [-3.078, 3.563, -12.346], [0.002, 3.56, -12.345], [-1.539, 4.378, -10.418], [0.058, 1.81, -10.418], [1.48, 4.474, -10.418], [3.077, 3.556, -9.882], [1.538, 0.889, -9.708], [-0.001, 3.554, -9.708], [3.075, 3.555, -7.914], [-3.078, 3.554, -7.842], [-0.002, 3.554, -7.842], [-1.54, 2.654, -7.252], [1.547, 2.672, -7.253], [4.603, 2.672, -7.252], [-1.539, 2.658, -5.35], [-0.007, 0.004, -5.35], [1.545, 2.669, -5.35], [1.538, 0.889, -4.73], [-1.538, 0.889, -4.719], [-0.0, 3.553, -4.73], [1.538, 0.888, -2.831], [-1.538, 0.888, -2.831], [0.0, 3.553, -2.831], [0.0, 1.776, -2.204], [1.538, 4.441, -2.204], [-1.538, 4.441, -2.204], [0.0, 1.776, -0.317], [1.538, 4.441, -0.317], [-1.538, 4.441, -0.317], [-1.538, 2.664, 0.307], [0.0, 0.0, 0.307], [1.538, 2.664, 0.307], [-1.538, 2.664, 2.2], [0.0, 0.0, 2.2], [1.538, 2.664, 2.2], [0.0, 1.776, 2.831], [1.538, 4.441, 2.831], [-1.538, 4.441, 2.831], [-0.0, 1.776, 4.723], [1.536, 4.439, 4.725], [-1.533, 4.442, 4.726], [1.546, 0.892, 5.335], [-1.543, 0.893, 5.343], [0.002, 3.542, 5.353], [1.507, 0.874, 7.225], [-1.518, 0.878, 7.243], [-0.002, 3.576, 7.261], [-0.002, 0.003, 7.817], [-1.546, 2.662, 7.866], [1.541, 2.667, 7.865], [1.811, 2.471, 9.742], [-1.797, 2.85, 9.748], [-4.608, 2.662, 10.185], [0.012, 2.662, 11.21], [-2.298, 1.333, 12.6], [-0.69, 4.131, 12.88], [0.708, 1.193, 12.882], [2.318, 1.325, 14.71], [0.012, 2.66, 14.798], [0.014, -0.007, 14.842], [-2.294, 1.325, 16.506], [0.814, 1.339, 16.71], [-0.788, 3.975, 16.71], [-4.603, 2.658, 18.594], [-2.294, 3.994, 18.626], [0.013, 2.656, 18.601], [-2.293, 1.331, 20.33], [0.752, 1.326, 20.534], [-0.723, 3.986, 20.534]]}}], "notes_on_the_results": {"notes": ["the search could add or remove atoms at the chemical potentials given, as if from a reservoir, and the interface energy includes what that gained; had the two crystals been their only source, with pure elements left over, the same cells would give 1.73 J/m², or less if those elements reacted in turn"]}, "run_times": ["structure search with the learned potential PET-MAD, 3 runs (73 to 205 atoms): 552 to 1,255 s each on 16 vCPUs (AMD EPYC).", "r²SCAN relaxation in our DFT code, 2 runs (73 to 205 atoms): 126 to 554 s each on 16 vCPUs (AMD EPYC).", "r²SCAN single point in our DFT code (205 atoms): 896 s on 16 vCPUs (AMD EPYC).", "r²SCAN single point in our DFT code (73 atoms): 57 s on 16 vCPUs (AMD EPYC)."]}